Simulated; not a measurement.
{"formula": "Sc2PuBr6", "space_group": "C2/m", "property": "altermagnetism and spin splitting", "method": {"name": "r²SCAN+rVV10", "program": "dft", "known_error": "Its classing of a given order agreed with a second analysis for all 137 antiferromagnets in our tests, so it is as sure as the calculated order and structure."}, "notes": ["These values belong to the calculated collinear order, which may well not be the real one, and another order would have others.", "The values leave out spin–orbit coupling.", "The remaining notes are on the crystal's structure and ground state.", "A partly filled 5f shell has several states in r²SCAN, and a calculation can end in one that is up to 0.1 eV per atom above the lowest, with another gap and another ranking of the magnetic orders.", "The moments on plutonium are the spins alone, without the orbital moment, which opposes the spin and is usually as large or larger. The real moments on plutonium, and their order, may be quite different, or they may vanish. With five 5f electrons plutonium's real moment is about 1 μB at most, and with six it is zero, so a larger spin here doesn't mean a larger real moment.", "r²SCAN puts the filled 5f levels of plutonium too high and the empty ones too low, so the real gap may be much wider than r²SCAN's, as it was by 1.5 to 2 eV in our tests of three dioxides.", "r²SCAN+rVV10 can choose the wrong magnetic order, or give one to a crystal that really has none."], "caution": "The crystal's structure or ground state is in some doubt; see the notes after the results.", "values": {"is_altermagnet": false, "largest_spin_moment_within_a_sphere_μB": 5.28}, "structure": {"cell": {"a": 15.254, "b": 3.747, "c": 9.508, "beta": 111.67}, "sites": [["Sc", "4i", 0.3484, 0, 0.6948], ["Pu", "2a", 0, 0, 0], ["Br", "4i", 0.0263, 0, 0.3252], ["Br", "4i", 0.2929, 0, 0.3726], ["Br", "4i", 0.3457, 0, 0.9758]], "relaxed_in": "r²SCAN+rVV10", "starting_structure": "a calculated one from the Alexandria database"}, "ground_state": {"method": "r²SCAN+rVV10", "program": "dft", "energy_above_hull_meV_per_atom": 20, "magnetic_order": "antiferromagnetic", "kind_of_order_is_decided_in_this_method": false}, "notes_on_the_results": {"notes": ["In the calculated order, spins are parallel out to 3.75 Å, and opposed in all of the Sc–Sc pairs at 4.25 Å and in none at 5.94 Å. The real crystal's pattern can be another.", "It isn't an altermagnet, since a translation takes one spin's atoms to the other's, which makes the two spins' bands the same at every k-point. None of the orders that were searched is one.", "The remaining notes are on the crystal's structure and ground state.", "The magnetic order is undecided, since the lowest states are too close to rank with confidence.", "The gap depends on the order: in r²SCAN+rVV10 and on the same k-points, another state, with a net moment of 8.0 μB per formula unit, has a gap that is 0.13 eV narrower."]}}